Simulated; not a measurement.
{"title": "Dissociative adsorption, on bare RuO₂(110): InMe₃ dissociates at its bond to Me", "sort": "dissociative adsorption", "process": "Steps of this sort occur in chemical vapour and atomic layer deposition. These molecules and this surface are one of many combinations that were calculated for comparison, and need not be a working process.", "equation": "InMe₃ → InMe₂* + Me*", "notation": "A star marks what is bound to the surface. Me is methyl.", "surface": "bare RuO₂(110)", "molecules": ["InMe₃, trimethylindium (TMIn)"], "series": [{"series": "on several surfaces: InMe₃ dissociates at its bond to Me", "what_changes": "the surface", "here": "bare RuO₂(110)"}, {"series": "on bare RuO₂(110): MMe₃ dissociates at its bond to Me", "what_changes": "the central atom M", "here": "In"}], "method": {"slab": "The slab was cut from the bulk crystal, with 3 trilayers. The lowest is held at the bulk's places. The cell has r²SCAN+rVV10's own lattice constants. For this record DFT relaxed all but the 36 held atoms of the slab's 108 (Ru₃₆O₇₂), in a periodic cell of 11.25 by 11.25 Å at 112° (1.18 nm²) that is 25 Å high.", "dft": "Plane-wave PAW DFT in our DFT code, with a cutoff of 540 eV (around which the plane waves fade out), a 3×3 mesh of k-points centred on Γ, Gaussian smearing of 0.2 eV and a dipole correction. Each gas is one molecule in a box, at the same cutoff. Structures were converged on r²SCAN+rVV10's own forces, to 0.03 eV/Å unless a doubt says otherwise, by our optimiser, in which a learned potential only chooses the next point. Each energy is then a single point with a search for lower electronic states, magnetic ones included. That search keeps the metal's magnetic order.", "search": "Paths were searched with the potential PET-MAD (PET-MAD-S 1.6, learned from r²SCAN without spin), with D3(BJ) added. From 8 choices of reacting atoms it relaxed 221 poses with the bonds half made, tried to climb from 34 of them to saddles, and drove the bonds from 20 other starts, and found 20 paths, repeats included. The choices were of these sorts: with the molecule's In brought to an O atom bonded to two Ru, and its C to a Ru atom bonded to five O; with the molecule's In brought to an O atom bonded to three Ru, and its C to a Ru atom bonded to five O; over one Ru atom; with the molecule's In brought to a Ru atom bonded to five O, and its C to a Ru atom bonded to five O. A second learned potential made 118 further searches for saddles and relaxed 200 poses of the adsorbed gas. One of the lowest paths was then tried in DFT. A lower path, or another reaction altogether, may exist. Any barrier between the gas and the path's start wasn't searched for in DFT.", "warnings": "The optimiser's points go through the program's interface for dynamics, which can warn of a trajectory's energy whenever the search jumps to an unrelated structure. A real change of electronic state at a given structure shows against its single point, and is then listed as a doubt."}, "known_errors": ["This sort of step missed our check against measurements. Against 10 barriers from the gas to the dissociation of H₂, CH₄ and NH₃ on elemental metals, derived from experiments, r²SCAN+rVV10 was off by 0.34 eV on average (55% of their mean size), and too low in 9. Of 24 differences over 0.3 eV between those cases, r²SCAN+rVV10 had the right sign in 24, and was off by 0.26 eV (35%) on average. Most of the references are for a rigid face, where ours relaxes. That of H₂ on Ru is on the way in from the gas, where ours is a later saddle. No precursor was checked.", "In 97 random steps of this kind, searched with one potential, a second search with twice the tries found a path more than 0.1 eV lower, or one with no barrier, in 16, where barriers averaged 0.9 eV. Three slower ones hadn't ended, and neither search can find a mechanism that wasn't among its routes.", "On our structures, mostly of non-metals, VASP's single points repeated 133 of r²SCAN+rVV10's barriers to 0.008 eV on average (1% of their mean size), and 159 reaction energies to 0.012 eV (1%). A finer k-mesh moved such values by under 0.01 eV on average (under 1%), and by 0.17 eV at most.", "Energies are electronic ones, extrapolated to no smearing, with no zero-point, thermal or entropy terms and no spin–orbit coupling. They hold for this slab and coverage, and the slab's size wasn't varied for this case."], "doubts": ["Some of these results are doubtful; see the notes after them."], "reacting_bonds": {"site_and_mechanism": "with the molecule's In brought to an O atom bonded to three Ru, and its C to a Ru atom bonded to five O", "bonds_to_break": ["In109–C114"], "pairs_that_the_search_drew_together": ["In109–O91", "C114–Ru80"]}, "outcome": "No barrier was found along this path. DFT followed it downhill to the reacted state. It starts 0.65 eV below the reactants apart, with the gas's nearest atom 2.9 Å from one of the surface's.", "values": [{"quantity": "barrier from the path's start to its end", "definition": "No saddle was found, in r²SCAN+rVV10. The other methods didn't test that.", "eV": {"r²SCAN+rVV10": 0.0}}, {"quantity": "reaction energy", "definition": "The energy of the path's end less that of the reactants apart. It's negative where the step releases energy. The product is the minimum in which this path ends, and may not be the lowest.", "eV": {"r²SCAN+rVV10": -2.6, "rev-vdW-DF2": -2.18, "RPBE": -0.42}}, {"quantity": "reaction energy to the lowest product found", "definition": "The same equation's energy, to the lowest product of a separate search over sites and conformers, which a learned potential proposed and DFT relaxed. No path to that product was calculated. This case's series take this value. Its route or site, before it relaxed: with the C moved from a cation to an O atom, which reduces the oxide. In it O106 is bonded to Ru88, Ru86 and In109; O108 is bonded to C114, Ru89 and Ru90; In109 is bonded to O106, C110, C118 and O98; C114 is bonded to H117, H116, H115 and O108.", "eV": {"r²SCAN+rVV10": -3.19, "rev-vdW-DF2": -2.73, "RPBE": -1.02}}], "notes": ["DFT's first path had no barrier, and ended on the surface, before anything left, at -2.60 eV from the reactants apart in r²SCAN+rVV10. It then tried the proposed paths whose products the potential put lower. That gave a path whose saddles and end reach -2.59 eV, and whose last energy, with any further reactions, is -2.59 eV. It was less sound or not clearly better, so this record gives the first. The first's last energy is -2.60 eV.", "rev-vdW-DF2's values are less sure, since the program warned of the path's end (changed order).", "In rev-vdW-DF2 the atoms' moments differ much from r²SCAN+rVV10's in the surface before the step and the path's end.", "In RPBE the atoms' moments differ much from r²SCAN+rVV10's in the surface before the step and the path's end."], "states": {"about": "All of these are r²SCAN+rVV10's, unless a key names another method. An atom's number is its place in the cell, and a bonded neighbour is any atom within about 1.3 times the sum of the covalent radii, which at a saddle can be a mere contact. Energies count from the surface before the step, with any arriving gas far away. Stiff vibrations are the harmonic ones above 1300 cm⁻¹, of the atoms around the reacting bonds alone. Atoms' moments are Hirshfeld's. Where a molecule has no bound empty level, its LUMO is a state of its box. A d band's centre is taken from 10 eV below the Fermi level to 5 eV above. The dipole is the whole cell's, and is positive where its positive end is on top.", "in_order": [{"state": "the surface before the step", "is": "a minimum", "bonded_neighbours_Å": {"Ru80": "O68 1.85, O102 1.97, O101 1.97, O91 1.97, O92 1.97", "O91": "Ru85 1.95, Ru79 1.97, Ru80 1.97"}, "bader_charges_e": {"Ru80": 1.74, "O91": -0.96}, "moments_muB": {"cell": 10.12, "Ru80": -0.88, "O91": -0.05}, "work_function_eV": 5.67, "d_band_centres_from_the_fermi_level_eV": {"Ru80": -1.42}, "cell's_moment_by_method_muB": {"r²SCAN+rVV10": 10.1, "rev-vdW-DF2": 6.4, "RPBE": 7.6}, "dipole_e_Å": 0.07}, {"state": "the arriving gas", "is": "a molecule of InC₃H₉", "lengths_Å": {"In109–C114": 2.17}, "stiff_vibrations_per_cm": [1450, 1453, 3031, 3106, 3126], "bonded_neighbours_Å": {"In109": "C110 2.17, C114 2.17, C118 2.17", "C114": "H115 1.09, H116 1.09, H117 1.09, In109 2.17"}, "bader_charges_e": {"In109": 1.23, "C114": -0.38}, "homo_lumo_gap_eV": {"r²SCAN+rVV10": 4.75}}, {"state": "the path's start", "is": "no minimum, but the point from which DFT's free relaxation began, as the potential's search placed it", "energy_eV": -0.65, "lengths_Å": {"In109–C114": 2.18, "In109–O91": 3.94, "C114–Ru80": 3.62}}, {"state": "the path's end", "is": "a minimum", "energy_eV": -2.6, "lengths_Å": {"In109–C114": 3.05, "In109–O91": 2.45, "C114–Ru80": 2.09}, "stiff_vibrations_per_cm": [1441, 1454, 2993, 3090, 3099], "bonded_neighbours_Å": {"Ru80": "O101 1.96, O102 1.97, O92 1.98, O91 2.01, O68 2.06, C114 2.09", "O91": "Ru85 1.99, Ru80 2.01, Ru79 2.03, In109 2.45", "In109": "O103 2.13, O91 2.45, C110 2.13, C118 2.18", "C114": "H115 1.09, H116 1.09, H117 1.09, Ru80 2.09"}, "bader_charges_e": {"Ru80": 1.73, "O91": -1.05, "In109": 1.47, "C114": -0.25, "sum over the atoms from the gas": 0.59}, "moments_muB": {"cell": 9.43, "Ru80": -1.25, "O91": -0.04, "In109": 0.01, "C114": -0.01}, "work_function_eV": 4.93, "dipole_e_Å": 0.56, "other_bonds_since_the_reactants": "O103–In109 formed"}]}, "structures": {"about": "Positions in Å of the reacting groups and the atoms that hold them, with the vacuum along +z. The slab is periodic in its plane, so two bonded atoms may be printed a cell apart. The minima and saddles are r²SCAN+rVV10's.", "the path's start": "O68 -0.80 4.35 11.59; Ru79 -3.37 6.09 13.44; Ru80 -0.80 4.34 13.45; Ru85 -0.32 7.83 13.67; O91 -1.41 6.21 13.64; O92 1.16 4.47 13.61; O101 -2.76 4.22 13.63; O102 -0.19 2.47 13.61; O103 -1.60 8.69 14.79; In109 -1.00 5.86 17.54; C110 0.11 7.30 18.72; H111 1.17 7.32 18.45; H112 0.03 7.00 19.77; H113 -0.31 8.30 18.62; C114 -0.04 3.99 16.97; H115 -0.65 3.32 16.36; H116 0.11 3.47 17.93; H117 0.94 4.15 16.52; C118 -3.18 5.98 17.50; H119 -3.53 5.44 18.38; H120 -3.52 7.01 17.58; H121 -3.63 5.50 16.63", "the path's end": "O68 -0.79 4.36 11.59; Ru79 -3.40 6.07 13.50; Ru80 -0.81 4.32 13.65; Ru85 -0.28 7.85 13.57; O91 -1.40 6.23 13.80; O92 1.17 4.45 13.67; O101 -2.77 4.20 13.62; O102 -0.20 2.45 13.58; O103 -1.62 8.73 14.85; In109 -1.80 7.00 16.09; C110 -0.38 7.27 17.66; H111 0.61 7.21 17.21; H112 -0.50 6.51 18.42; H113 -0.53 8.26 18.09; C114 -0.76 4.16 15.73; H115 -0.40 3.16 15.99; H116 -1.76 4.27 16.16; H117 -0.05 4.90 16.12; C118 -3.82 6.16 16.09; H119 -3.77 5.68 17.07; H120 -4.57 6.96 16.13; H121 -4.20 5.34 15.47"}, "notes_on_the_results": {"doubts": ["This slab's lowest state is magnetic in r²SCAN+rVV10, and more weakly so in RPBE, which wasn't checked against a measurement.", "The program warned of the lowest product in rev-vdW-DF2 (changed order, unconfirmed state).", "The program warned of the lowest product in RPBE (changed order, unconfirmed state)."]}, "run_times": ["search for the step's paths with the learned potential PET-MAD and D3(BJ) (121 atoms): 3,117 s on 16 vCPUs (AMD EPYC).", "first guesses at the step's saddles with the learned potential PET-MAD and D3(BJ) (121 atoms): 425 s on 16 vCPUs (AMD EPYC).", "searches for saddles and their ends with a learned potential, and not DFT, 2 runs (121 atoms): 73 to 88 s each on one shared H100.", "relaxations with a learned potential, and not DFT, 2 runs (121 atoms): 26 to 74 s each on one shared H100.", "checks of the proposed structures with the learned potential PET-MAD and D3(BJ), 2 runs (121 atoms): 31 to 102 s each on 8 vCPUs (AMD EPYC).", "r²SCAN+rVV10 relaxation in our DFT code, with the learned potential PET-MAD choosing the steps, 10 runs (108 to 121 atoms): 487 to 1,451 s each on 32 vCPUs (AMD EPYC, Intel Xeon).", "r²SCAN+rVV10 single point in our DFT code, with a search for lower electronic states, 14 runs (108 to 121 atoms): 309 to 983 s each on 32 vCPUs (AMD EPYC, Intel Xeon).", "r²SCAN+rVV10 relaxation of a molecule in our DFT code, with the learned potential PET-MAD choosing the steps (13 atoms): 21 s on 8 vCPUs (AMD EPYC).", "r²SCAN+rVV10 single point of a molecule in our DFT code, with a search for lower electronic states (13 atoms): 23 s on 8 vCPUs (AMD EPYC).", "r²SCAN+rVV10 search for saddles and their ends in our DFT code, with the learned potential PET-MAD choosing the steps, 2 runs (121 atoms): 1,680 to 2,577 s each on 32 vCPUs (AMD EPYC).", "search for the lowest product with the learned potential PET-MAD and D3(BJ) (121 atoms): 678 s on 16 vCPUs (AMD EPYC).", "relaxations with the learned potential PET-MAD and D3(BJ) (121 atoms): 101 s on 16 vCPUs (AMD EPYC).", "rev-vdW-DF2 single point in our DFT code, with a search for lower electronic states, 4 runs (108 to 121 atoms): 316 to 1,794 s each on 32 vCPUs (AMD EPYC, Intel Xeon).", "RPBE single point in our DFT code, with a search for lower electronic states, 4 runs (108 to 121 atoms): 252 to 1,152 s each on 32 vCPUs (AMD EPYC, Intel Xeon).", "rev-vdW-DF2 single point of a molecule in our DFT code, with a search for lower electronic states (13 atoms): 50 s on 8 vCPUs (Intel Xeon).", "RPBE single point of a molecule in our DFT code, with a search for lower electronic states (13 atoms): 12 s on 8 vCPUs (AMD EPYC).", "r²SCAN+rVV10 force constants by finite differences in our DFT code, 3 runs (108 to 121 atoms): 2,209 to 5,482 s each on 32 vCPUs (AMD EPYC).", "r²SCAN+rVV10 force constants by finite differences in our DFT code (13 atoms): 259 s on 8 vCPUs (AMD EPYC)."]}